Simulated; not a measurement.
{"formula": "Y6Zn2S", "space_group": "P2_1/c", "property": "electric field gradients and quadrupole couplings", "method": {"name": "r²SCAN", "program": "dft", "known_error": "In our tests on 74 crystals, none a known magnet or with a U, 83 quadrupole couplings lay typically 10% from the measured ones, but small ones can be far off, and in four salts with nearly degenerate d orbitals Fe's Mössbauer splittings were mostly 1.6 to 3 times too large."}, "notes": ["The gradients are for atoms at rest. Vzz is the tensor's principal value of largest size. A coupling is the size of eQVzz/h, for the isotope's tabulated quadrupole moment Q (Stone, IAEA, INDC(NDS)-0833, 2021). A site's number counts its element's sites in the structure's order.", "The gradients are those of the magnetic state, whose order, uneven filling of the orbitals or slight distortion can give a site a gradient or an asymmetry that the structure's symmetry forbids. Where it makes a site's atoms differ, the largest is given. An NQR line leaves out the hyperfine field of that order, which would split it."], "caution": "Some of these results are doubtful; see the notes after them.", "values": {"sites": {"Y1": {"Vzz_1e21_V_per_m2": -3.23, "asymmetry": 0.95}, "Y2": {"Vzz_1e21_V_per_m2": 1.23, "asymmetry": 0.86}, "Y3": {"Vzz_1e21_V_per_m2": 3.0, "asymmetry": 0.66}, "Zn": {"Vzz_1e21_V_per_m2": 3.43, "asymmetry": 0.86, "Vzz_axis": "at 55° to its shortest bond (to Y)", "isotope": "67Zn", "quadrupole_coupling_size_MHz": 10.1, "highest_NQR_line_MHz": 2.74}, "S": {"Vzz_1e21_V_per_m2": -0.95, "asymmetry": 0.63, "isotope": "33S", "quadrupole_coupling_size_MHz": 1.59, "highest_NQR_line_MHz": 0.844}}}, "structure": {"cell": {"a": 6.534, "b": 7.392, "c": 12.12, "beta": 123.83}, "sites": [["Y", "4e", 0.1112, 0.1734, 0.44], ["Y", "4e", 0.2695, 0.6949, 0.4352], ["Y", "4e", 0.3955, 0.0358, 0.2558], ["Zn", "4e", 0.1955, 0.1065, 0.7575], ["S", "2a", 0, 0, 0]], "relaxed_in": "r²SCAN", "starting_structure": "a calculated one from the Alexandria database"}, "ground_state": {"method": "r²SCAN", "program": "dft", "energy_above_hull_meV_per_atom": 35, "magnetic_order": "ferromagnetic"}, "notes_on_the_results": {"notes": ["At Y1, Y2, Y3 and S, a coarser mesh of k-points may change the gradient by up to a quarter, or by 0.04 × 10²¹ V/m² where it is small.", "Where the asymmetry is near 1, Vzz's sign and axis say little.", "The remaining notes are on the crystal's structure and ground state.", "DFT often gives a metal weak moments that the real one lacks, so this one's may not be real."]}, "run_times": {"this_property": ["r²SCAN single point with electric field gradients, 2 runs (18 atoms, spin-polarised): 1.9 min (200 k-points) and 3.1 min (400 k-points) on 16 vCPUs (AMD EPYC)."]}}